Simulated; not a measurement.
{"formula": "TiSnO3", "space_group": "R-3", "property": "point defect", "of": {"defect": "interstitial Sn"}, "method": {"name": "r²SCAN+rVV10 supercell at one k-point, searched from several starting structures in PBEsol, relaxed in VASP, given its energies by single points in our DFT code, corrected for its size, and set against HSE06's band edges", "program": "VASP 6.6.1 for the supercells' structures, with our DFT code for their energies, our DFT code for the band edges and the permittivity, and pydefect 0.10.1 for the correction", "known_error": "This sort of defect wasn't checked systematically, but donors' levels deeper than 0.1 eV were 0.4 eV from measured ones on average, and anion vacancies' 0.6 eV; formation energies were 0.5 eV off for Schottky and Frenkel pairs, nearly all in halides, and a like calculation of neutral oxygen vacancies was 0.8 eV off. All those tests but the oxygen vacancies' had VASP's energies for the supercells, and not our DFT code's. The cells weren't relaxed again in our DFT code, which would usually change the energies only slightly. A capture's relaxation and emission peak are more sensitive to that."}, "notes": ["Charges from +4 to −2 were calculated, in a supercell of 60 atoms whose images lie 10.1 Å apart. There, at one mean-value k-point, away from Γ, VASP relaxed 22 defect structures with PBEsol, and then, with r²SCAN+rVV10, the best at each charge that the defect held. A relaxation stops, often at its first step in the second functional, once it is predicted to gain under 4 meV more in the first or 8 meV in the second, and that gain is counted. One that runs out of steps may have up to 50 meV left. The size correction (after Kumagai and Oba) uses a static permittivity of 10 to 30 by axis.", "Only its likeliest places were calculated, so a lower one may have been missed. Only the nearest neighbours are listed, so longer bonds may be left out.", "The remaining notes are on the crystal's structure and ground state.", "The gap in r²SCAN+rVV10 is typically 20 to 30% too narrow, by our tests."], "caution": "Some of these results are doubtful; see the notes after them.", "values": {"host_band_gap_eV": 1.89, "stable_charges": [2, 1, 0], "further_charges_may_be_stable": true, "transition_levels": [{"charges": "+2/+1", "above_valence_band_eV": 1.3, "below_conduction_band_eV": 0.59, "kind": "electron localised at the defect"}, {"charges": "+1/0", "above_valence_band_eV": null, "below_conduction_band_eV": null}], "formation_energy_with_fermi_level_at_valence_band_top_eV": {"+2": -0.25, "+1": 1.06, "0": null}, "formation_energy_with_fermi_level_in_mid_gap_eV": 1.65, "growth_for_these_energies": {"favours_the_defect": "most", "chemical_potentials_from_elements_at_0_K_eV": {"Sn": 0.0}, "in_equilibrium_with": ["the phases into which the crystal would decompose, in its place", "elemental Sn"]}, "unpaired_electrons": {"+2": 0, "+1": 1}, "capture_of_a_carrier": {"charge_before": 1, "captures": "hole", "zero_phonon_line_eV": 1.3, "relaxation_energy_eV": 0.7, "mean_phonon_energy_meV": 65, "huang_rhys_factor": 10.9, "classical_barrier_to_nonradiative_capture_eV": 0.13, "emission_peak_if_radiative_eV": 0.6, "emission_width_at_300_K_eV": 0.55}}, "structure": {"cell": {"a": 5.061, "c": 20.541}, "sites": [["Ti", "6c", 0, 0, 0.1701], ["Sn", "6c", 0, 0, 0.393], ["O", "18f", 0.0012, 0.3554, 0.5519]], "relaxed_in": "r²SCAN+rVV10", "starting_structure": "a calculated one from the Materials Project"}, "ground_state": {"method": "r²SCAN+rVV10", "program": "our DFT code", "energy_above_hull_meV_per_atom": 27, "magnetic_order": "none"}, "notes_on_the_results": {"notes": ["Aligned by the mean electrostatic potential, HSE06's valence-band top lies 0.17 eV below r²SCAN+rVV10's, and its conduction-band bottom 0.53 eV above r²SCAN+rVV10's, whose gap is 1.19 eV with the supercell's settings. These values leave out spin–orbit coupling, which hardly changes the ground state's gap. Unless it is said below, a deep level stays put while those edges move, so its depth changes by that edge's shift.", "The formation energies and levels are from single points in our DFT code with r²SCAN+rVV10, at the same k-point, on the structures that VASP relaxed: the perfect cell's and the defect's at charges of +4, +3, +2, +1, 0, −1 and −2, and also as the trapped electron distorts it. The elements' energies are our DFT code's too, as the chemical potentials are. The structures, the spins, the orbitals that decide which states count, the band masses and the relaxation that follows a capture are VASP's. So are r²SCAN's own gap and band edges above, and the energy by which the perfect crystal traps a carrier, which therefore compares only roughly with the energies here.", "At the level (+2/+1) the electron is localised on a pair of Ti that were 2.97 Å apart. Its energy is taken from the orbital that it fills, in the distorted cell with that orbital empty, since r²SCAN would spread it out, and moves with the conduction-band bottom from r²SCAN to HSE06. The level (+1/0) isn't given: a further electron may well be held like the one before it, but this method can't show how deeply. It isn't known whether the defect can turn negative.", "At a charge of +2, it has 3 O at 2.21 Å. At a charge of +1 the defect has the localised electron. It is shared by two Ti, which close from 2.97 to 2.78 Å and hold 42% and 31% of its orbital.", "These energies put the crystal 27 meV per atom above its competing phases of other formulas, which is within the functional's error, so it is taken as level with them, which narrows the chemical potentials' range or fixes them.", "At a charge of +1 the defect can capture a hole from the valence-band top, which frees 1.30 eV. The atoms then move, by 2.0 amu^½ Å in mass-weighted distance, and give 0.70 eV to phonons, so the emission peaks at 0.60 eV. Of that relaxation, 0.29 eV is the correction for the cell's size, mostly for the ions' polarisation beyond it. The motion and its forces are only those within the cell. By the forces that set off that motion, the phonons' mean energy is 65 meV, and so the Huang–Rhys factor is 11. That makes the band 0.50 eV wide at half its height in the cold, and 0.55 eV at 300 K. The two states' parabolas cross 0.13 eV up, which is the classical barrier to capture without light. Any error in HSE06's gap passes into these energies. Stiff modes rule the phonons' mean energy, so the Huang–Rhys factor is a lower bound. In our tests in GaN, this method's emission peaks were 0.15 to 0.9 eV too low.", "These further numbers aren't settled. A state at a charge of 0 isn't counted, since this method can't put a further, loosely held electron on the same footing as the trapped first one. If it is counted, then by r²SCAN+rVV10's own states, at +4, +3, +2, +1, 0, −1 and −2, without the trapped one, the metastable (+1/0) lies 0.69 eV below the conduction-band bottom, and (+2/0) lies 0.53 eV below the conduction-band bottom. A carrier in a wide orbital is counted from its band edge there, and moves with it from r²SCAN to HSE06. The energy of so spread an electron depends on the cell. At its one k-point, the perfect crystal's lowest empty level lies 0.08 eV above the conduction-band bottom.", "By this method an electron also traps itself in the perfect crystal, by 0.37 eV, so no more than the rest of its depth binds it to the defect.", "These numbers aren't settled, and are only for information. With the Fermi level at the valence-band top, the formation energy came out at 2.90 eV or less at a charge of 0. A bound isn't a run's energy, but that of the next charge with a weakly bound carrier added.", "With the Fermi level at the valence-band top, the formation energy is 1.65 eV at a charge of +4 and 1.97 eV at +3. By these runs those charges are never stable, and in a larger cell the defect may not keep them.", "O₂ is taken as no richer than at 1000 K and 1 bar, and all else is at 0 K. With the Fermi level less than 0.12 eV above the valence-band top its energy is below zero, so it would form until it had pushed the Fermi level back."]}, "run_times": {"this_property": ["Our DFT code, r²SCAN single point, 2 runs (10 atoms): 6 s (81 k-points) and 10 s (256 k-points) on 4 vCPUs (AMD EPYC).", "Our DFT code, r²SCAN single point with band energies, 3 runs (10 atoms, 81 k-points): from 8 s (bands at 33 k-points) to 10 s (bands at 69 k-points) on 4 vCPUs (AMD EPYC), summing to 26 s.", "Our DFT code, HSE06 single point with band energies (10 atoms, 108 k-points, bands at 2 k-points): 52 s on 16 vCPUs (Intel Xeon).", "Our DFT code, r²SCAN single point with band energies (10 atoms, 196 k-points, bands at 4 k-points): 5 s on 4 vCPUs (AMD EPYC 9R45).", "Our DFT code, r²SCAN DFPT Γ-point phonons, permittivity and Born charges with their ground state (10 atoms, 108 k-points, further k-points of its own for the field's response): 67 s on 4 vCPUs (Intel Xeon 6975P-C).", "pydefect, finite-size charge corrections, 27 runs: 2 to 4 s each on 4 vCPUs, summing to 71 s.", "Our DFT code, r²SCAN+rVV10 single point, 9 runs (1 k-point): from 17 s (60 atoms) to 55 s (61 atoms, spin-polarised, charged cell) on 4 vCPUs (Intel Xeon), summing to 4.9 min.", "Our DFT code, r²SCAN+rVV10 single point with band energies, 2 runs (10 atoms, 196 k-points): 10 s (bands at 16 k-points) and 11 s (bands at 4 k-points) on 4 vCPUs (Intel Xeon).", "Its runs, timed or not, include those on the perfect crystal, and any on an element, but not those behind its hull of competing phases."]}}